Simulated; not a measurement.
{"formula": "SrCaCu", "space_group": "C2/m", "property": "relaxed structure and formation energy", "method": {"name": "r²SCAN", "program": "dft", "known_error": "On layered and molecular crystals in our tests, it missed measured formation enthalpies by 0.09 eV per atom on average, and without dispersion forces made volumes 4% too large. Its competing phases and elements may have used any of our builds. Put on one zero, their energies agreed within 0.13 meV per atom in nine of ten, but about one magnetic run in fifty ended in another state."}, "notes": ["A learned potential took the relaxation's first steps, and DFT finished it. No distortion of lower symmetry was looked for, except any that an order of spins or orbitals brings, so the crystal may be unstable against one.", "The hull is built from a list of measured and predicted phases of these elements, in the same method. Most of those were relaxed by a learned potential and then loosely by DFT, which in a few left the potential's cell as it was.", "In our tests the cohesive energies of 22 transition metals missed by 0.4 eV per atom on average, and a compound carries its elements' errors in proportion.", "The states at the Fermi level are averaged over about 0.1 eV.", "The formation energy is relative to fcc Sr (ferromagnetic in r²SCAN, unlike the real metal; the moments lower that metal by about 8 meV per Sr atom), fcc Ca and fcc Cu."], "caution": "Some of these results are doubtful; see the notes after them.", "structure": {"cell": {"a": 13.637, "b": 4.191, "c": 8.947, "beta": 128.26}, "sites": [["Sr", "4i", 0.0735, 0, 0.3604], ["Ca", "4i", 0.3112, 0, 0.9058], ["Cu", "4i", 0.3938, 0, 0.3387]], "relaxed_in": "r²SCAN", "before_relaxation": {"source": "a calculated one from the Alexandria database", "space_group": "C2/m", "cell": {"a": 13.181, "b": 4.283, "c": 8.842, "beta": 127.2}, "sites": [["Sr", "4i", 0.0754, 0, 0.3591], ["Ca", "4i", 0.3145, 0, 0.9105], ["Cu", "4i", 0.3877, 0, 0.337]]}}, "values": {"formation_energy_eV_per_atom": -0.016, "energy_above_hull_meV_per_atom": 56, "cohesive_energy_eV_per_atom": 2.61, "band_gap_eV": 0.0, "states_at_fermi_level_per_eV_per_atom": 0.73, "unenhanced_sommerfeld_coefficient_mJ_per_K2_per_mol_of_atoms": 1.72, "density_g_per_cm3": 3.16, "volume_Å3_per_atom": 33.46, "magnetic_order": "none", "dimensions_of_bonding": 2, "is_polar": false, "nearest_neighbours_Å": {"Cu–Cu": 2.52, "Ca–Cu": 3.07, "Sr–Cu": 3.14}, "neighbours": {"Sr": "4 Cu (2 at 3.14 and 2 at 3.22 Å) and 3 Ca (1 at 3.84 and 2 at 3.96 Å)", "Ca": "3 Cu (2 at 3.07 and 1 at 3.30 Å), 2 Ca at 3.67 Å and 3 Sr (1 at 3.84 and 2 at 3.96 Å)", "Cu": "1 Cu at 2.52 Å, 3 Ca (2 at 3.07 and 1 at 3.30 Å) and 4 Sr (2 at 3.14 and 2 at 3.22 Å)"}, "lowest_mixture_of_other_formulas": [{"formula": "CaCu", "space_group": "P2_1/m", "share_of_atoms": 0.667, "formation_energy_eV_per_atom": -0.108, "structure_is_from": "the Materials Project"}, {"formula": "Sr", "share_of_atoms": 0.333}], "energy_above_that_mixture_meV_per_atom": 56}, "notes_on_the_results": {"notes": ["The strongest bonds, judged by their lengths, form layers, and the shortest contact between those is Sr–Ca at 4.15 Å.", "Another structure of this formula, one from Alexandria in space group Cmcm, lies 39 meV per atom below the crystal. That structure has a formation energy of −0.055 eV per atom and 33.7 Å³ per atom, and is listed with 6 atoms in its primitive cell. On its own mesh of k-points, that structure's gap is zero in r²SCAN.", "No lower state came from starting with parallel spins.", "The Sr–Ca contact of 4.15 Å isn't counted as a bond, but is at most 5% longer than the mean of the bonds in the metals Sr and Ca, so the crystal's bonding may well be three-dimensional after all."]}, "run_times": {"relaxation_and_ground_state": ["The learned potential PET-MAD, first guess at the structure, which DFT may not use (6 atoms): 18 s on 4 vCPUs (AMD EPYC).", "r²SCAN single point, 5 runs (6 atoms): from 20 s (160 k-points, light settings) to 48 s (160 k-points, spin-polarised, light settings) on 4 vCPUs (Intel Xeon), summing to 3.0 min.", "r²SCAN relaxation (6 atoms, 192 k-points, 5 steps): 15 s on 16 vCPUs (Intel Xeon).", "r²SCAN single point with band energies (6 atoms, 240 k-points, bands at 315 k-points): 10 s on 16 vCPUs (Intel Xeon).", "Together these used 20 vCPU-minutes."]}}